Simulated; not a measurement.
{"material": "amorphous SiO₂/largely crystalline HfO₂ with an oxide layer of 75% Pb and 25% Sm", "family": "dipole layers between amorphous silica and largely crystalline hafnia", "design": {"dopant": "Pb", "codopant": "Sm", "share": 25}, "added_cations_1e14_per_cm2": {"Pb": 5.44, "Sm": 1.81}, "method": "Learned potentials made this structure. NEP89 quenched the two films, and PET-MAD relaxed them, and then, with every mass set to 25 u, melted the middle of the stack at 5000 K, held it at 3200 K for 4.5 ps, cooled it to 1400 K in 9 ps and then to 100 K, and relaxed it. r²SCAN in our DFT code at 500 eV (PAW, Γ point, dipole correction) then relaxed it for up to 12 steps, towards 0.12 eV/Å. Atoms tagged 0 stayed where the potentials put them, and those tagged 2 moved as one body. The undoped stacks' and crystalline oxides' values were calculated beforehand in our DFT code, with the same PAW files. A threshold shift is the vacuum step of a blank, which is the same stack with a layer of HfO₂, less this stack's. The learned potential is poor for open 4f shells, so it melted Y in place of Sm, and only the DFT relaxation tells the two apart. There Sm is trivalent, with its 4f electrons held in the core, so their levels are left out of the gap.", "check_against_measurements": "This method missed its check: for six elements, differences between mean shifts were 0.32 V off, where 0.25 was allowed and predicting no change gives 0.44. That supports a large change's direction, and not its size. The other quantities are unchecked. No measured shift was compared for Pb. No measured shift was compared for Sm.", "limits": "There is no silicon channel, gate metal or fixed charge, and the layer was put at the interface by hand. The potentials have no explicit long-range electrostatics. PET-MAD's energies favour large dipoles more than r²SCAN's do, so it probably exaggerates differences between layers. The slab's free faces can set its gap. The melt's height is fixed by an assumed volume for each oxide, which the added thickness mostly repeats.", "note": "This is one small glass. Its step scatters from glass to glass by 0.6 to 1.2 V, depending on the layer, so only the mean of many is a prediction. A state's shares are as our DFT code divides it among the atoms, and another division would give other shares.", "caution": "Some of these results are doubtful; see the notes after them.", "zero_of_the_shifts": "The blank only adds HfO₂ to HfO₂, which should shift nothing, yet its vacuum step lies 0.26 ± 0.05 V from that of the stack with no layer, for an unknown cause. So the zero of these shifts is unsure by about that much, and those from the blank were mostly more negative than the measured ones.", "threshold_shift_of_all_cells_V": {"mean": -0.701, "standard_error": 0.072, "cells": 126, "mean_from_the_stack_with_no_layer": -0.436}, "r2SCAN": {"vacuum_step_hafnia_less_silica_eV": -1.224, "slab_gap_eV": 3.834, "highest_filled_state_shares": {"Si": 0.03, "O": 0.71, "Hf": 0.02, "Pb": 0.24, "Sm": 0.0}, "lowest_empty_state_shares": {"Si": 0.01, "O": 0.41, "Hf": 0.52, "Pb": 0.06, "Sm": 0.01}, "threshold_shift_V": -0.255, "largest_force_left_eV_per_angstrom": 0.094, "dopants": {"Pb": {"effective_coordination_number": 3.17, "oxygen_bond_angstrom": 2.313, "share_of_its_oxygens_on_Si": 0.5, "share_of_its_oxygens_on_Hf": 0.5}, "Sm": {"effective_coordination_number": 5.18, "oxygen_bond_angstrom": 2.317, "share_of_its_oxygens_on_Si": 0.42, "share_of_its_oxygens_on_Hf": 0.58}}, "Si_O_Si_bridges": 42, "oxygens_on_one_Si": 12, "O_O_bonds": 0}, "structure_from_the_learned_potentials": {"cell_angstrom": [10.5, 10.5, 30.0], "elements": "Si O Si O O O O O O Si O O Si O O O Si O O O Si O O O Si O O O O O Si O Si Si Si Si Si Si O O O O O Si Si O O O Si O O Si O Si Si O O Si O Si O O O O Si O O O O O Si O O Hf O O O O O O O O Hf Hf O Hf O O Hf O O O O O O O O O Hf Hf Hf Hf Hf Hf Hf O Hf O O O O O Hf Hf Hf Hf O O O Hf O O O Hf O O O Hf O O O O O Hf Hf O O O O Hf O Hf O O O Pb O O Sm Pb Pb Pb O Sm Pb Pb O O O O O", "tags": "00101001100001000111111100000101000011100011011011010110011001000110111021122122111211212121211222121211122111121121221122221122221212211212122111111111111111111", "positions_angstrom": [[4.132, 8.754, 6.103], [2.688, 8.373, 5.401], [1.517, 9.507, 13.426], [7.721, 10.191, 6.464], [1.277, 8.347, 14.551], [3.812, 10.216, 6.71], [1.936, 1.716, 6.221], [4.452, 2.692, 10.436], [6.209, 8.514, 14.23], [5.612, 3.394, 6.814], [0.353, 2.418, 8.311], [10.269, 0.332, 6.817], [8.254, 7.881, 8.638], [9.498, 2.89, 10.483], [8.756, 3.938, 8.073], [3.432, 5.638, 8.521], [9.342, 2.672, 8.904], [2.202, 2.002, 11.135], [4.829, 8.687, 12.044], [6.972, 2.862, 10.703], [5.472, 7.622, 13.075], [5.904, 5.186, 10.394], [2.917, 4.447, 12.339], [1.433, 6.276, 10.127], [0.407, 1.832, 6.772], [3.043, 1.366, 8.49], [9.001, 9.326, 8.621], [4.945, 4.82, 6.391], [0.233, 7.231, 5.722], [2.205, 8.849, 12.086], [9.237, 6.753, 6.161], [3.455, 7.971, 9.932], [8.638, 3.799, 6.446], [2.546, 6.866, 9.146], [3.883, 5.871, 6.966], [1.753, 7.31, 6.248], [3.541, 9.029, 11.138], [8.302, 3.38, 11.488], [3.766, 0.034, 10.598], [9.83, 2.774, 5.945], [2.514, 5.866, 6.071], [5.71, 3.415, 8.419], [8.349, 2.834, 12.954], [3.717, 1.04, 14.567], [7.04, 8.724, 6.245], [8.334, 5.029, 11.405], [2.56, 0.055, 14.067], [8.46, 1.379, 8.426], [5.728, 3.585, 9.996], [0.125, 10.229, 13.058], [4.424, 7.41, 6.991], [10.366, 8.105, 15.381], [5.634, 8.903, 5.44], [7.164, 6.066, 10.989], [2.333, 2.932, 12.469], [9.16, 6.843, 7.784], [8.917, 5.226, 5.733], [3.367, 1.524, 10.087], [7.834, 7.229, 10.051], [3.354, 1.25, 6.922], [6.888, 8.104, 7.766], [10.011, 9.319, 16.415], [7.098, 3.296, 6.149], [4.581, 2.198, 6.41], [8.854, 0.055, 7.576], [3.492, 2.385, 13.619], [7.749, 10.433, 15.009], [1.863, 7.658, 7.868], [9.24, 7.816, 14.244], [6.718, 6.883, 12.312], [6.219, 9.928, 15.058], [8.114, 7.74, 5.498], [9.144, 1.562, 24.545], [1.113, 1.913, 18.338], [10.335, 5.617, 20.058], [6.335, 1.559, 24.595], [9.145, 5.064, 24.542], [5.364, 4.243, 18.887], [1.405, 3.31, 22.783], [3.9, 8.56, 24.546], [4.764, 9.554, 18.98], [10.076, 8.466, 20.023], [3.697, 6.895, 20.487], [10.439, 10.309, 24.172], [5.442, 4.34, 16.153], [4.813, 0.705, 17.667], [3.895, 1.567, 24.541], [2.934, 4.983, 20.938], [7.772, 1.561, 23.072], [2.775, 8.632, 20.863], [3.936, 6.81, 22.586], [8.193, 1.535, 20.963], [9.151, 8.562, 24.546], [6.469, 1.708, 17.088], [2.626, 0.468, 18.6], [3.892, 5.064, 24.546], [6.334, 5.06, 24.596], [3.93, 3.317, 22.586], [6.875, 3.596, 17.526], [5.189, 6.811, 24.172], [8.855, 10.14, 20.314], [2.524, 5.062, 23.07], [9.02, 3.326, 20.431], [8.794, 6.853, 20.351], [4.151, 3.173, 20.321], [6.655, 3.311, 22.782], [10.442, 6.811, 24.167], [2.8, 1.69, 21.007], [5.306, 6.957, 17.264], [10.43, 6.796, 16.348], [3.651, 1.367, 16.14], [9.181, 3.31, 22.588], [1.42, 4.768, 19.37], [4.192, 5.354, 17.416], [7.772, 5.061, 23.072], [3.603, 10.476, 20.367], [9.184, 10.309, 22.588], [1.085, 5.061, 24.593], [2.9, 5.129, 15.902], [6.27, 8.232, 18.503], [1.085, 1.56, 24.599], [6.341, 8.562, 24.597], [6.658, 10.31, 22.78], [5.184, 3.311, 24.17], [4.994, 1.477, 19.65], [7.684, 9.879, 18.667], [6.66, 6.812, 22.785], [5.192, 10.309, 24.17], [1.408, 10.311, 22.784], [3.935, 10.308, 22.589], [10.252, 0.437, 18.994], [9.185, 6.812, 22.586], [4.494, 6.553, 13.684], [2.527, 8.562, 23.072], [2.521, 1.561, 23.072], [5.491, 7.176, 20.013], [7.895, 6.975, 18.562], [1.411, 6.813, 22.778], [2.786, 6.278, 18.748], [10.435, 3.31, 24.172], [7.738, 8.546, 20.994], [7.776, 8.561, 23.073], [1.091, 8.559, 24.595], [2.906, 3.282, 18.807], [5.191, 0.429, 14.277], [8.494, 9.342, 12.902], [7.937, 5.001, 20.938], [5.716, 9.666, 16.596], [4.188, 4.58, 14.325], [1.146, 5.912, 12.178], [0.366, 4.669, 15.714], [7.821, 6.58, 16.14], [0.899, 3.096, 13.136], [8.739, 0.583, 17.09], [9.92, 1.811, 14.13], [0.934, 8.828, 18.301], [8.37, 2.884, 18.636], [0.459, 2.977, 20.022], [0.133, 1.653, 16.695], [0.806, 4.022, 17.689], [8.249, 4.479, 16.397]]}, "structure_after_r2SCAN": {"cell_angstrom": [10.5, 10.5, 30.0], "elements": "Si O Si O O O O O O Si O O Si O O O Si O O O Si O O O Si O O O O O Si O Si Si Si Si Si Si O O O O O Si Si O O O Si O O Si O Si Si O O Si O Si O O O O Si O O O O O Si O O Hf O O O O O O O O Hf Hf O Hf O O Hf O O O O O O O O O Hf Hf Hf Hf Hf Hf Hf O Hf O O O O O Hf Hf Hf Hf O O O Hf O O O Hf O O O Hf O O O O O Hf Hf O O O O Hf O Hf O O O Pb O O Sm Pb Pb Pb O Sm Pb Pb O O O O O", "tags": "00101001100001000111111100000101000011100011011011010110011001000110111021122122111211212121211222121211122111121121221122221122221212211212122111111111111111111", "positions_angstrom": [[4.132, 8.754, 6.103], [2.688, 8.373, 5.401], [1.363, 9.445, 13.257], [7.721, 10.191, 6.464], [1.08, 8.309, 14.398], [3.812, 10.216, 6.71], [1.936, 1.716, 6.221], [4.406, 2.72, 10.433], [5.931, 8.388, 14.24], [5.612, 3.394, 6.814], [0.353, 2.418, 8.311], [10.269, 0.332, 6.817], [8.254, 7.881, 8.638], [9.455, 2.872, 10.486], [8.756, 3.938, 8.073], [3.432, 5.638, 8.521], [9.342, 2.672, 8.904], [2.096, 1.987, 11.03], [4.954, 8.716, 11.867], [6.924, 2.873, 10.754], [5.343, 7.583, 12.949], [5.889, 5.191, 10.37], [2.782, 4.412, 12.194], [1.436, 6.321, 10.143], [0.407, 1.832, 6.772], [3.043, 1.366, 8.49], [9.001, 9.326, 8.621], [4.945, 4.82, 6.391], [0.233, 7.231, 5.722], [2.322, 8.826, 12.088], [9.237, 6.753, 6.161], [3.471, 8.001, 9.866], [8.638, 3.799, 6.446], [2.546, 6.866, 9.146], [3.883, 5.871, 6.966], [1.753, 7.31, 6.248], [3.593, 9.05, 11.07], [8.281, 3.389, 11.504], [3.769, 0.074, 10.592], [9.83, 2.774, 5.945], [2.514, 5.866, 6.071], [5.71, 3.415, 8.419], [8.35, 2.877, 12.984], [3.444, 1.012, 14.435], [7.04, 8.724, 6.245], [8.317, 5.034, 11.391], [2.151, 0.152, 14.009], [8.46, 1.379, 8.426], [5.7, 3.587, 9.997], [-0.011, 10.0, 12.649], [4.424, 7.41, 6.991], [10.153, 8.093, 15.224], [5.634, 8.903, 5.44], [7.143, 6.061, 10.981], [2.195, 2.918, 12.361], [9.16, 6.843, 7.784], [8.917, 5.226, 5.733], [3.335, 1.545, 10.074], [7.816, 7.242, 10.06], [3.354, 1.25, 6.922], [6.888, 8.104, 7.766], [9.821, 9.354, 16.211], [7.098, 3.296, 6.149], [4.581, 2.198, 6.41], [8.854, 0.055, 7.576], [3.367, 2.338, 13.46], [7.441, 10.439, 14.785], [1.863, 7.658, 7.868], [9.014, 7.817, 14.101], [6.66, 6.819, 12.331], [5.939, 9.874, 14.922], [8.114, 7.74, 5.498], [8.881, 1.626, 24.403], [0.863, 1.975, 18.155], [10.033, 5.561, 19.918], [6.072, 1.623, 24.454], [8.882, 5.128, 24.401], [5.074, 4.321, 18.74], [1.142, 3.374, 22.642], [3.637, 8.624, 24.404], [4.545, 9.644, 18.893], [9.842, 8.5, 19.883], [3.402, 6.956, 20.356], [10.176, 10.372, 24.03], [5.442, 4.671, 16.066], [4.562, 0.777, 17.553], [3.632, 1.63, 24.399], [2.645, 5.039, 20.791], [7.51, 1.625, 22.931], [2.504, 8.701, 20.725], [3.673, 6.874, 22.445], [7.988, 1.6, 20.828], [8.888, 8.626, 24.404], [6.164, 1.87, 16.961], [2.396, 0.529, 18.436], [3.629, 5.128, 24.405], [6.071, 5.124, 24.455], [3.667, 3.381, 22.445], [6.654, 3.702, 17.47], [4.926, 6.875, 24.03], [8.642, 10.214, 20.17], [2.261, 5.126, 22.929], [8.81, 3.425, 20.309], [8.561, 6.898, 20.221], [3.865, 3.24, 20.19], [6.392, 3.375, 22.641], [10.179, 6.875, 24.026], [2.535, 1.75, 20.872], [5.06, 7.184, 17.159], [10.185, 6.803, 16.209], [3.433, 1.42, 15.988], [8.918, 3.374, 22.447], [1.165, 4.814, 19.177], [4.013, 5.542, 17.286], [7.509, 5.125, 22.93], [3.338, 10.543, 20.234], [8.921, 10.373, 22.446], [0.823, 5.125, 24.452], [2.833, 5.18, 15.766], [6.048, 8.311, 18.485], [0.822, 1.624, 24.458], [6.078, 8.626, 24.456], [6.396, 10.374, 22.638], [4.922, 3.375, 24.028], [4.731, 1.558, 19.533], [7.441, 9.963, 18.565], [6.397, 6.876, 22.644], [4.929, 10.373, 24.029], [1.145, 10.375, 22.642], [3.672, 10.372, 22.447], [10.037, 0.475, 18.816], [8.922, 6.876, 22.444], [4.21, 6.557, 13.317], [2.264, 8.626, 22.93], [2.258, 1.625, 22.931], [5.203, 7.192, 19.914], [7.648, 7.016, 18.44], [1.148, 6.877, 22.636], [2.525, 6.342, 18.598], [10.172, 3.374, 24.03], [7.478, 8.61, 20.828], [7.514, 8.625, 22.932], [0.829, 8.623, 24.453], [2.62, 3.302, 18.686], [4.832, 0.252, 14.106], [8.292, 9.31, 12.707], [7.654, 5.068, 20.808], [5.518, 9.786, 16.497], [4.136, 4.555, 14.201], [1.235, 6.042, 12.222], [-0.166, 4.592, 15.563], [7.559, 6.631, 16.016], [0.796, 3.028, 13.097], [8.421, 0.636, 16.875], [9.907, 1.591, 13.941], [0.7, 8.872, 18.126], [8.139, 2.946, 18.535], [0.221, 3.009, 19.839], [-0.148, 1.773, 16.486], [0.59, 4.074, 17.496], [8.123, 4.526, 16.345]]}, "notes_on_the_results": {"known_limit": "Where our DFT code holds a lanthanide's 4f shell in the core, it uses pslibrary's PAW files with an added f projector. That projector was set by agreement with VASP, so a repeat in VASP isn't wholly independent. "}, "run_times": ["melt and quench of 2 cells with the learned potential PET-MAD, 64 runs (161 atoms): 2,015 to 6,331 s each on 4 vCPUs (AMD EPYC, Intel Xeon).", "r²SCAN relaxation in our DFT code, 127 runs (161 atoms): 126 to 974 s each on 16 vCPUs (AMD EPYC, Intel Xeon).", "HSE06 single point in our DFT code, 4 runs (161 atoms): 677 to 1,255 s each on 16 vCPUs (AMD EPYC, Intel Xeon)."]}